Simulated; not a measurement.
{"formula": "Na3BaSr2Bi3", "space_group": "Amm2", "property": "orbital make-up of the electronic states", "method": {"name": "r²SCAN+rVV10, with Löwdin's projections of the states", "program": "our DFT code", "known_error": "In our tests on 61 crystals, our DFT code and VASP agreed within 0.05 eV on a centre and 1 point on a share nine times in ten, but another choice of orbitals often changes a share by 10 to 60% of itself, and typically moves a centre by 0.1 eV, or by 0.3 for an early metal's d and 0.7 for a metal's p."}, "notes": ["Our DFT code projects the states on free atoms' orbitals, made orthogonal by Löwdin's method, and our own script averages over energy, so counts and shares are approximate.", "A shell's centre is the mean energy of the middle 80% of its filled states, over all its element's atoms, and its marks are the means around their 10% and 90% points. Its count includes its share of the bonds, so a formally empty shell has one too.", "Energies are from the valence-band top, and states are counted down to −17 eV. A shell may have gaps between its marks, so its centre is a mean and needn't be a level. Weight in a distant band can pull a mark far out, and the centre too.", "The shares of the highest filled and the lowest empty state are means over any states that are degenerate with them. Those within 0.3 eV can differ, since a flatter band nearby can outweigh that state.", "The empty d shells of Ba and Sr are projected on for the shares, and not for the counts.", "The d shells of Ba and Sr are wide enough to take in part of the neighbours' states, so their weight in the filled states can be too high.", "These states are calculated without spin–orbit coupling, which would split Ba 5p and Bi 6p, and could mix or swap the make-up of the band edges.", "The remaining notes are on the crystal's structure and ground state.", "The ground state's two gaps alone don't show whether spin–orbit coupling has inverted the bands.", "Without spin–orbit coupling, the gap in r²SCAN+rVV10 of a compound of Pb, Bi or Po can be far wider than the real one, as it is in PbTe and Bi₂Te₃.", "With spin–orbit coupling a gap in r²SCAN+rVV10 is usually too narrow, unless the bands are inverted, so it needn't be nearer the real one than the gap without."], "caution": "Some of these results are doubtful; see the notes after them.", "structure": {"cell": {"a": 4.996, "b": 14.738, "c": 8.337}, "sites": [["Na", "2a", 0, 0, 0], ["Na", "4d", 0, 0.1205, 0.3601], ["Ba", "2b", 0.5, 0, 0.6648], ["Sr", "4e", 0.5, 0.2086, 0.0348], ["Bi", "2b", 0.5, 0, 0.2338], ["Bi", "4d", 0, 0.1712, 0.7437]], "relaxed_in": "r²SCAN+rVV10", "starting_structure": "a calculated one from the Open Quantum Materials Database"}, "values": {"filled_shells": {"Ba 5p": {"electrons_per_atom": 6.0, "centre_eV": -13.65, "lower_mark_eV": -13.7, "upper_mark_eV": -13.5}, "Bi 6s": {"electrons_per_atom": 1.8, "centre_eV": -9.7, "lower_mark_eV": -9.9, "upper_mark_eV": -9.4}, "Bi 6p": {"electrons_per_atom": 4.9, "centre_eV": -1.13, "lower_mark_eV": -2.2, "upper_mark_eV": -0.4}}, "shares_within_0.3_eV_of_the_valence_band_top_percent": {"Bi 6p": 81, "Sr 4d": 11, "Ba 5d": 5, "the rest": 3}, "shares_within_0.3_eV_of_the_conduction_band_bottom_percent": {"Bi 6s": 22, "Sr 4d": 14, "Ba 5d": 7, "Bi 6p": 6, "the rest": 51}, "shares_of_the_highest_filled_state_percent": {"Bi 6p": 87, "Sr 4d": 8, "Ba 5d": 4, "the rest": 2}, "shares_of_the_lowest_empty_state_percent": {"Bi 6s": 30, "Sr 4d": 5, "Ba 5d": 1, "the rest": 64}}, "ground_state": {"method": "r²SCAN+rVV10", "program": "our DFT code", "energy_above_hull_meV_per_atom": 1, "magnetic_order": "none"}, "notes_on_the_results": {"notes": ["The highest energy at which Ba 5p holds most of the states is −13.52 eV, and the next band begins 3.45 eV above that.", "At the conduction-band bottom the band is so light that few k-points lie near it, so the shares within 0.3 eV of it may be off by 10 points.", "The rest of the states lies in shells that aren't named, such as most elements' outer s, or in no orbital, as between the atoms. At the conduction-band bottom it is so large that the named shells are a poor description. Most metals' empty p shells aren't projected on, so their neighbours' counts and shares take in part of that weight."]}, "run_times": {"this_property": ["Our DFT code, r²SCAN+rVV10 single point with density of states, 2 runs (9 atoms, 96 k-points, 704-point k-mesh for the density of states): 48 to 64 s each on 16 vCPUs (Intel Xeon).", "Of these, the runs added for the analysis of the shells (methods run: r²SCAN+rVV10) used 17 vCPU-minutes.", "Of these, the runs added for the analysis of the band edges (methods run: r²SCAN+rVV10) used 13 vCPU-minutes.", "A calculation may also rest on runs that weren't added for it."]}}